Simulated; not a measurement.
{"formula": "Ti4Nb3", "space_group": "I4/mmm", "property": "Bader charges", "method": {"name": "r²SCAN, with Bader's analysis of the density", "program": "our DFT code", "known_error": "In our tests on over 100 crystals, our DFT code's and VASP's mean charges of an element differed by 0.01 e in the median, and by about 0.3 e at most, in perchlorates, where our DFT code's match a calculation with all the electrons."}, "notes": ["Sites are numbered by element in the order of the structure's list, and are given only where an element's atoms differ by 0.05 e or more.", "A Bader charge is not an oxidation state: in a salt it's usually smaller, and in an alloy it also counts how the atoms share the space.", "Our own script averages the atoms' charges, and gives any maximum of the density on a bond between two like atoms of a non-metal or metalloid to those atoms.", "Electrons between the atoms, as in an electride, count as an atom's unless the density has a maximum there.", "The remaining notes are on the crystal's structure and ground state.", "r²SCAN can give a metal moments that are too large, or that the real one lacks, and can choose the wrong order."], "caution": "The crystal's structure or ground state is in some doubt; see the notes after the results.", "structure": {"cell": {"a": 3.291, "c": 22.861}, "sites": [["Ti", "4e", 0, 0, 0.1444], ["Ti", "4e", 0, 0, 0.4311], ["Nb", "2a", 0, 0, 0], ["Nb", "4e", 0, 0, 0.2838]], "relaxed_in": "r²SCAN", "starting_structure": "a calculated one from the Alexandria database"}, "values": {"mean_charges_e": {"Ti": 0.55, "Nb": -0.73}, "charges_of_unlike_sites_e": {"Nb1": -1.07, "Nb2": -0.56}, "mean_basin_volumes_Å3": {"Ti": 14.5, "Nb": 21.9}}, "ground_state": {"method": "r²SCAN", "program": "our DFT code", "energy_above_hull_meV_per_atom": 48, "magnetic_order": "antiferromagnetic"}, "notes_on_the_results": {"notes": ["The remaining notes are on the crystal's structure and ground state.", "In its magnetic order, a distortion strains the crystal by up to 0.2%, which is averaged out in the structure that is given."]}, "run_times": {"this_property": ["Our DFT code, r²SCAN single point with Bader charges (14 atoms, 432 k-points, spin-polarised): 31 s on 16 vCPUs (AMD EPYC)."]}}